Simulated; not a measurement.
{"property": "core-level binding energies and their shifts (XPS)", "surface": "bare Rh(111)", "species": "What this step leaves on the surface.", "step": "Ligand's decomposition on a metal, on bare Rh(111): first OMe is adsorbed alone; and in this step it breaks at its O–C bond", "equation": "OMe* → O* + CH₃*", "notation": "A star marks what is bound to the surface.", "molecules": ["MeOH, methanol"], "structure_from": "r²SCAN+rVV10 in our DFT code relaxed it, after a search with a learned potential. In that functional the step's energy is -0.23 eV, where a negative one is downhill. That doesn't show that the step occurs, and the product may have lower forms.", "series": ["Core levels after a step on several surfaces: first OMe is adsorbed alone; and in this step it breaks at its O–C bond, changing the surface"], "slab": "The slab was cut from the bulk crystal, with 4 atomic layers. The lowest 2 are held at the bulk's places. Here its cell has 64 Rh, C, O and 3 H in all, on 0.99 nm², which makes 1.01 of the added species per nm².", "definition": "A binding energy is the energy that takes one electron out of that atom's core shell, with the other electrons relaxed and the nuclei held, as in the main line of an X-ray photoelectron spectrum (XPS). It counts from the Fermi level. For a shift from a gas, the clean face's work function is added. A shift is this line less the other, so that a positive one is a higher binding energy. Its initial-state part is the change in the depth of the shell's Kohn–Sham level without a hole, and its final-state part is the rest, which is negative where the hole is better screened. Satellites, multiplets and vibrations are left out.", "method": "Plane-wave PAW DFT in VASP 6.6.1, in r²SCAN, RPBE and PBEsol, all on that one structure, with a cutoff of 450 eV, real-space projectors, Gaussian smearing of 0.15 eV, a Γ-centred 3×3 mesh, and the Coulomb kernel cut off across the vacuum. The PAW files are Rh, C, O and H. Each energy is the difference of two self-consistent total energies, with and without the hole (ΔSCF). The hole is spherical and has no spin, and the rest of the core is frozen. The runs have no spin. The electron goes to the Fermi level. Our own classical correction, for a charge and its mirror image with the calculated dipole, takes out the repulsion of the hole's periodic images. Charges are Bader's, from critic2, and count the hole's own. They're only a rough guide to a shift, since a hole makes its atom's basin swell, and the border between two atoms of one element moves easily. So a species' gain of Bader electrons overstates what the hole draws from the slab, most of all where its atom is bonded to the surface. A bond here is a distance within about 0.4 Å of the sum of two covalent radii.", "scale": "The calculation gives only differences, so each functional is made to match one measured line of each element, which no shift depends on: O 1s at 539.9 eV in H2O gas (as given by Ozaki et al., 2016); C 1s at 290.84 eV in CH4 gas (as given by Wang and Chong, 2025); Rh 3d5/2 at 307.2 eV from the Fermi level in rhodium (as given by the X-Ray Data Booklet).", "known_errors": "Our lab check was on faces of metals, clean and with atoms or small molecules. r²SCAN missed 19 measured shifts of the substrate's own top atoms by 0.07 eV on average, or 20% of their mean size (RPBE by 0.06 eV and PBEsol by 0.06 eV), and by 0.1 at most, and had the right sign in 15 of the 15 of 0.2 eV or more. It missed 34 binding energies by 0.20 eV on average, or 0.05% (RPBE by 0.26 eV and PBEsol by 0.27 eV), and by 0.7 at most. In a change of those from one species or surface to another it missed by 0.29 eV, or 23% of the changes' mean size. That met our own marks. On the molecules by which we chose the PAW files, r²SCAN's shifts differed on average from those of all-electron PySCF, whose whole core relaxes, by 0.03 eV for O (2%; 8 molecules; 0.05 eV in the final-state part alone) and 0.05 eV for C (1%; 10 molecules; 0.03 eV in the final-state part alone). No all-electron calculation has tested the frozen core of Rh. In tests on Al, Cu or Ru, a line moved by 0.02 eV on average and 0.07 at most with the holes twice as far apart, at the same coverage (6 holes, in PBEsol); by 0.01 eV on average and 0.02 at most with a finer k-mesh (6 holes, in PBEsol); by 0.04 eV on average and 0.14 at most with a cutoff of 600 eV and exact projectors (6 holes, in r²SCAN). At the top of a tall species the holes' distance moved one by 0.11 eV. No thicker slab of a metal was tested. No shift of a surface species from a free molecule was checked against measurements, and such a one also has the error of the face's vacuum level. The lines are for this coverage, and include the field of the species in the other cells. In three PBEsol tests outside metals, a quarter of the coverage moved a line by 0.14 to 0.37 eV, or 14 to 27% of the species' change to the vacuum level. A line also depends on its structure: bonds 0.02 Å shorter moved one molecule's Hf 4f by 0.22 eV.", "substrate": {"about": "Its own lines are of a hole in a supercell of 64 atoms of the bulk crystal, at the slab's calculated lattice. The scales' crystals have lattices of their own, so even a pure metal's line can differ a little from the one that sets its scale.", "binding_energy_eV": {"Rh 3d5/2": {"r²SCAN": 307.22, "RPBE": 307.22, "PBEsol": 307.22}}, "clean_face's_work_function_eV": {"r²SCAN": 5.14, "RPBE": 4.97, "PBEsol": 5.29}, "work_function_with_the_species_in_r²SCAN_eV": 5.0}, "lines": [{"line": "O 1s", "atom": "O1", "which_is": "O, bonded to 3 Rh of the surface", "atoms_like_it_with_itself": 1, "bond_lengths_ang": {"surface Rh": [1.98, 1.98, 1.99]}, "height_over_the_clean_face's_outermost_heavy_atom_ang": 1.3, "binding_energy_eV": {"r²SCAN": 529.75, "RPBE": 529.89, "PBEsol": 530.12}, "shifts": [{"from": "free MeOH's O bonded to H and C", "eV": {"r²SCAN": -4.22, "RPBE": -4.22, "PBEsol": -3.77}, "initial-state_part_in_r²SCAN_eV": 1.84, "final-state_part_in_r²SCAN_eV": -6.06}], "in_r²SCAN": {"bader_charge_without_and_with_the_hole_e": [-0.76, -0.62], "species'_gain_of_bader_electrons_with_the_hole": 0.88, "correction_for_the_hole's_images_already_included_eV": 0.0}}, {"line": "C 1s", "atom": "C2", "which_is": "C in CH3, bonded to 3 H, and to 2 Rh of the surface", "atoms_like_it_with_itself": 1, "bond_lengths_ang": {"H": [1.09, 1.09, 1.14], "surface Rh": [2.1, 2.36]}, "height_over_the_clean_face's_outermost_heavy_atom_ang": 1.9, "binding_energy_eV": {"r²SCAN": 283.45, "RPBE": 283.53, "PBEsol": 283.56}, "shifts": [{"from": "free MeOH's C bonded to 3 H and O", "eV": {"r²SCAN": -3.92, "RPBE": -3.94, "PBEsol": -3.63}, "initial-state_part_in_r²SCAN_eV": 0.29, "final-state_part_in_r²SCAN_eV": -4.21}], "in_r²SCAN": {"bader_charge_without_and_with_the_hole_e": [-0.23, -1.1], "species'_gain_of_bader_electrons_with_the_hole": 0.73, "correction_for_the_hole's_images_already_included_eV": -0.01}}, {"line": "Rh 3d5/2", "atom": "Rh3", "which_is": "surface Rh bonded to H and 9 Rh, and to C of the species", "atoms_like_it_with_itself": 1, "bond_lengths_ang": {"H": [1.93], "Rh": "2.64 to 2.78", "species C": [2.36]}, "height_over_the_clean_face's_outermost_heavy_atom_ang": 0.1, "binding_energy_eV": {"r²SCAN": 306.92, "RPBE": 306.91, "PBEsol": 306.92}, "shifts": [{"from": "the substrate's own line", "eV": {"r²SCAN": -0.3, "RPBE": -0.31, "PBEsol": -0.3}, "initial-state_part_in_r²SCAN_eV": -0.37, "final-state_part_in_r²SCAN_eV": 0.07}], "in_r²SCAN": {"bader_charge_without_and_with_the_hole_e": [0.05, -0.07], "correction_for_the_hole's_images_already_included_eV": 0.0}}, {"line": "Rh 3d5/2", "atom": "Rh4", "which_is": "surface Rh bonded to 9 Rh, and to O of the species", "atoms_like_it_with_itself": 3, "bond_lengths_ang": {"Rh": "2.65 to 2.74", "species O": [1.98]}, "height_over_the_clean_face's_outermost_heavy_atom_ang": 0.1, "binding_energy_eV": {"r²SCAN": 307.1, "RPBE": 307.08, "PBEsol": 307.08}, "shifts": [{"from": "the substrate's own line", "eV": {"r²SCAN": -0.12, "RPBE": -0.14, "PBEsol": -0.14}, "initial-state_part_in_r²SCAN_eV": -0.2, "final-state_part_in_r²SCAN_eV": 0.08}], "in_r²SCAN": {"bader_charge_without_and_with_the_hole_e": [0.19, 0.05], "range_of_the_like_atoms'_initial-state_shifts_from_this_one_eV": [-0.03, 0.06], "correction_for_the_hole's_images_already_included_eV": 0.0}}, {"line": "Rh 3d5/2", "atom": "Rh5", "which_is": "surface Rh bonded to 9 Rh, and to C of the species", "atoms_like_it_with_itself": 1, "bond_lengths_ang": {"Rh": "2.65 to 2.74", "species C": [2.1]}, "height_over_the_clean_face's_outermost_heavy_atom_ang": 0.1, "binding_energy_eV": {"r²SCAN": 307.11, "RPBE": 307.08, "PBEsol": 307.07}, "shifts": [{"from": "the substrate's own line", "eV": {"r²SCAN": -0.11, "RPBE": -0.14, "PBEsol": -0.15}, "initial-state_part_in_r²SCAN_eV": -0.25, "final-state_part_in_r²SCAN_eV": 0.14}], "in_r²SCAN": {"bader_charge_without_and_with_the_hole_e": [0.06, -0.08], "correction_for_the_hole's_images_already_included_eV": 0.0}}], "agreement_of_the_functionals": {"shifts_whose_sign_they_agree_on": 5, "shifts_whose_sign_they_disagree_on": 0, "their_mean_span": "0.17 eV, or 10% of the shifts' mean size"}, "clean_face's_top_atoms'_binding_energies_in_r²SCAN_eV": ["Rh bonded to 9 Rh, 0.0 Å deep: 306.79", "Rh bonded to 12 Rh, 2.2 Å deep: 307.41"], "structure": {"about": "In Å, with z along the outward normal. The atoms with lines are numbered, and the rest of the species and the slab's nearest atoms follow.", "cell_ang": [[10.714, 0.0, 0.0], [-5.357, 9.279, 0.0], [0.0, 0.0, 19.0]], "atoms": ["O1 0.00 0.00 0.00", "C2 3.45 -0.23 0.57", "Rh3 2.75 -1.57 -1.24", "Rh4 0.01 -1.57 -1.21", "Rh5 4.01 0.75 -1.20", "H 4.38 -0.42 1.11", "H 2.81 0.47 1.11", "H 2.88 -1.22 0.65", "Rh -1.36 0.79 -1.21", "Rh 1.32 0.81 -1.25", "Rh 4.03 -3.88 -1.30", "Rh 2.69 -3.07 -3.42", "Rh -1.32 -3.86 -1.29", "Rh 1.34 -3.86 -1.29", "Rh 5.41 -1.56 -1.31", "Rh 0.01 -3.07 -3.43", "Rh 4.03 -0.76 -3.45", "Rh 5.36 3.08 -1.29", "Rh 2.69 3.10 -1.29", "Rh 2.69 1.54 -3.43", "Rh -2.70 -1.57 -1.30", "Rh 6.72 0.78 -1.30", "Rh -1.32 -0.77 -3.46", "Rh 5.37 1.55 -3.44", "Rh 1.35 -0.77 -3.46", "Rh 5.36 -6.13 -1.30"]}, "run_times": ["the ground state of a slab in VASP, in PBEsol and then RPBE and then r²SCAN (69 atoms): 1,644 s on 16 vCPUs (AMD EPYC).", "a core hole of a slab in VASP, in PBEsol and then RPBE and then r²SCAN, 5 runs (69 atoms): 1,969 to 2,448 s each on 16 vCPUs (AMD EPYC, Intel Xeon)."]}